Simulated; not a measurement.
{"formula": "FeCu6Zn3", "space_group": "P2_1/m", "property": "magnetic ground state among collinear orders", "method": {"name": "r²SCAN", "program": "dft", "known_error": "On metals of V to Ni other than oxides and halides in our tests, it told rightly whether a magnet has a net moment or is an antiferromagnet in 82 of 96, made strong magnets' net moments 14% too large on average, and gave moments to 13 of 22 that have no magnetic order. Its competing phases and elements may have used any of our builds. Put on one zero, their energies agreed within 0.13 meV per atom in nine of ten, but about one magnetic run in fifty ended in another state."}, "notes": ["The moments are spins alone, and a site's is that within a sphere whose radius is about 0.4 of its atom's shortest bond.", "r²SCAN puts the magnetic metals Cr, Fe and Co too low in energy beside many of their compounds, so one that has been made can seem unstable, most of all where that element is among its competing phases.", "Plain r²SCAN's moments in the antiferromagnetic metals that we tested were about right where the measured ones are large, but 1 to 2 μB too high where those are about 2 μB or less. Plain r²SCAN also gives moments, small or large, to many metals that have no magnetic order."], "caution": "Some of these results are doubtful; see the notes after them.", "values": {"magnetic_order": "antiferromagnetic", "kind_of_order_is_decided_in_this_method": false, "net_moment_μB_per_formula_unit": 0.0, "site_moments_μB": {"Fe": [2.88, -2.88]}, "list_of_orders": [{"order": "parallel spins", "energy_meV_per_magnetic_atom": 0}, {"order": "the ground state's order (spins opposed in none of the Fe–Fe pairs at 2.52 Å, none at 6.33 Å and all at 8.29 Å)", "energy_meV_per_magnetic_atom": 0.9}, {"order": "spins opposed in none of the Fe–Fe pairs at 2.52 Å, half at 6.33 Å and none at 8.29 Å", "energy_meV_per_magnetic_atom": 5.8}, {"order": "spins opposed in none of the Fe–Fe pairs at 2.52 Å, all at 6.33 Å and none at 8.29 Å", "energy_meV_per_magnetic_atom": 11.6}, {"order": "spins opposed in all of the Fe–Fe pairs at 2.52 Å, all at 6.33 Å and none at 8.29 Å", "energy_meV_per_magnetic_atom": 193}]}, "structure": {"cell": {"a": 6.84, "b": 4.196, "c": 8.889, "beta": 108.35}, "sites": [["Fe", "2e", 0.0957, 0.25, 0.0618], ["Cu", "2e", 0.099, 0.25, 0.5648], ["Cu", "2e", 0.3025, 0.25, 0.3658], ["Cu", "2e", 0.4977, 0.25, 0.1661], ["Cu", "2e", 0.4986, 0.25, 0.6677], ["Cu", "2e", 0.6953, 0.25, 0.9626], ["Cu", "2e", 0.89, 0.25, 0.7637], ["Zn", "2e", 0.3007, 0.25, 0.8671], ["Zn", "2e", 0.6964, 0.25, 0.4664], ["Zn", "2e", 0.908, 0.25, 0.2654]], "relaxed_in": "r²SCAN", "starting_structure": "a calculated one from the Alexandria database"}, "ground_state": {"method": "r²SCAN", "program": "dft", "energy_above_hull_meV_per_atom": 57}, "notes_on_the_results": {"notes": ["By their coarse meshes of k-points, the list's energies can be several meV off.", "The magnetic order is undecided, since the lowest states are too close to rank with confidence. One of them has a net moment of 2.8 μB per formula unit, and the values are for another. Spins are parallel out to 8.15 Å, and opposed in all of the Fe–Fe pairs at 8.28 Å and in none at 8.39 Å. The spins form (001) layers 1.0 to 7.4 Å apart, two up and two down.", "This is the lowest state found from 12 collinear starts. The list's distances and energies, per Fe, are from rougher runs with fewer k-points, on the structure relaxed from parallel spins. With the two compared states relaxed and with the full k-points, this state lies 3.3 meV per Fe below parallel spins. The list leaves out further states, from +39 up."]}}